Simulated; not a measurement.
{"formula": "Co2FeO4", "space_group": "Imma", "property": "effective masses", "method": {"name": "r²SCAN+U without spin–orbit coupling or phonons, as the bare bands' conductivity masses, averaged over each edge's carriers at 300 K", "program": "The DFT code and BoltzTraP2 26.3.1", "known_error": "We have no test on magnets, whose masses depend strongly on the functional and the U."}, "notes": ["A carrier's mass is the harmonic mean over directions.", "The distance to the next band is the least at one k-point, among the states within 0.1 eV of the edge.", "The masses are averaged over magnetic domains.", "A density-of-states mass is that of one band with both spins which would hold as many carriers.", "The moments are held in their order, which a real crystal may have lost at 300 K. Another order, even of nearly the same energy, can halve or double a heavy mass.", "These masses can depend strongly on the U, and with the same U two codes differed by a quarter in one of our tests. Real carriers in such a crystal may hop as small polarons, which are left out.", "Coordinates of k are in the reciprocal axes of the conventional cell.", "The remaining notes are on the crystal's structure and ground state.", "In our tests on oxides, the gap in r²SCAN with a U missed measured ones by 0.5 eV on average, and was about as often too wide as too narrow.", "r²SCAN+U can choose the wrong magnetic order, or give one to a crystal that really has none."], "caution": "Some of these results are doubtful; see the notes after them.", "structure": {"cell": {"a": 5.822, "b": 5.88, "c": 8.279}, "sites": [["Co", "4c", 0.25, 0.25, 0.25], ["Co", "4e", 0, 0.25, 0.6229], ["Fe", "4a", 0, 0, 0], ["O", "8h", 0, 0.0299, 0.2437], ["O", "8i", 0.2329, 0.25, 0.0171]], "relaxed_in": "r²SCAN+U (U = 2.3 eV on Co and 2.5 eV on Fe)", "starting_structure": "a calculated one from the Materials Project"}, "values": {"electron_mass_mₑ": 2.8, "electron_masses_by_direction_mₑ": {"along b": 1.6, "along a": 4.3, "along c": 4.8}, "electron_density_of_states_mass_mₑ": 4.3, "effective_density_of_conduction_states_at_300_K_per_cm3": 2.3e+20, "conduction_bottom_at": "zone-boundary point k = (0, 0, 1)", "distance_to_the_next_conduction_band_of_its_spin_eV": 0.0, "distance_to_the_conduction_bottom_of_the_other_spin_eV": 0.01, "hole_mass_mₑ": 1.8, "hole_masses_by_direction_mₑ": {"along b": 1.2, "along a": 1.4, "along c": 8.1}, "hole_density_of_states_mass_mₑ": 1.4, "effective_density_of_valence_states_at_300_K_per_cm3": 4.3e+19, "valence_top_at": "Γ", "distance_to_the_next_valence_band_of_its_spin_eV": 0.38, "distance_to_the_valence_top_of_the_other_spin_eV": 0.95}, "ground_state": {"method": "r²SCAN+U", "program": "dft", "energy_above_hull_meV_per_atom": 29, "magnetic_order": "ferrimagnetic"}, "notes_on_the_results": {"notes": ["HSE06 puts the conduction bottom at Γ, so the electrons' masses may differ from these."]}, "run_times": {"this_property": ["r²SCAN+U single point with band energies, 5 runs (14 atoms, 300 k-points, spin-polarised): from 21 s (bands at 261 k-points) to 40 s (bands at 320 k-points) on 16 vCPUs (AMD EPYC), summing to 2.7 min.", "BoltzTraP2, band interpolation and Boltzmann transport (14 atoms, 8 bands, 623 irreducible k-points): 9 s on 4 vCPUs (AMD EPYC).", "Together these used 44 vCPU-minutes."]}}